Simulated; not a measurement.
{"formula": "Mg3TcH7", "space_group": "P6_3/mmc", "property": "elastic stiffness", "method": {"name": "r²SCAN, from the stresses under strains of about 1% with the atoms relaxed, at 0 K", "program": "dft", "known_error": "In our tests of r²SCAN on semiconductors and insulators without moments, the bulk modulus was typically 6% from the measured one (167 crystals), and the shear modulus 4%, mostly too high (57)."}, "notes": ["The constants are the independent ones, in Voigt's notation, with x along a and y in the plane of a and b.", "The first three moduli are a polycrystal's, as Hill's means of Reuss's and Voigt's bounds, and they give the sound speeds and the Debye temperature. The hydrostatic bulk modulus is a single crystal's, in the limit of zero pressure. The minimum conductivity is Cahill's estimate of what vibrations alone would carry in the same solid fully disordered, at high temperature, and isn't the crystal's.", "An elastically stable crystal can still have unstable vibrations.", "The remaining notes are on the crystal's structure and ground state.", "The gap in r²SCAN is typically 20 to 30% too narrow, by our tests."], "values": {"bulk_modulus_GPa": 66.5, "shear_modulus_GPa": 48.8, "young_modulus_GPa": 118, "poisson_ratio": 0.21, "elastically_stable": true, "elastic_constants_GPa": {"C11": 121, "C12": 25.2, "C13": 33.3, "C33": 187, "C44": 43.6}, "density_g_per_cm3": 2.82, "hydrostatic_bulk_modulus_GPa": 64.9, "bulk_modulus_bounds_GPa": [64.9, 68.0], "shear_modulus_bounds_GPa": [48.1, 49.5], "universal_anisotropy_index": 0.19, "bulk_over_shear_modulus": 1.36, "young_moduli_along_x_y_z_GPa": [112, 112, 172], "linear_compressibilities_along_x_y_z_per_TPa": [6.12, 6.12, 3.17], "longitudinal_sound_speed_km_per_s": 6.83, "transverse_sound_speed_km_per_s": 4.16, "mean_sound_speed_km_per_s": 4.59, "debye_temperature_K": 645, "minimum_lattice_thermal_conductivity_W_per_m_K": 1.9}, "structure": {"cell": {"a": 4.806, "c": 10.461}, "sites": [["Mg", "2b", 0, 0, 0.25], ["Mg", "4f", "1/3", "2/3", 0.0679], ["Tc", "2a", 0, 0, 0], ["H", "2c", "1/3", "2/3", 0.25], ["H", "12k", 0.1685, 0.337, 0.5984]], "relaxed_in": "r²SCAN", "starting_structure": "a calculated one from the Materials Project"}, "ground_state": {"method": "r²SCAN", "program": "dft", "energy_above_hull_meV_per_atom": 0, "magnetic_order": "none"}, "run_times": {"this_property": ["r²SCAN relaxation in a fixed cell for the elastic constants, 5 runs (22 atoms, 108 k-points): from 6 s to 12 s (both of those: 4 steps) on 16 vCPUs, summing to 38 s."]}}